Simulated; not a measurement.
{"formula": "LaAgPF", "space_group": "P4/nmm", "property": "electric field gradients and quadrupole couplings", "method": {"name": "r²SCAN", "program": "dft", "known_error": "In our tests on 74 crystals, 83 quadrupole couplings of various elements lay typically 10% from the measured ones, and within 25% four times in five, though small ones can be far off."}, "notes": ["The gradients are for atoms at rest. Vzz is the tensor's principal value of largest size. A coupling is the size of eQVzz/h, for the isotope's tabulated quadrupole moment Q (Stone, IAEA, INDC(NDS)-0833, 2021).", "The remaining notes are on the crystal's structure and ground state.", "r²SCAN puts Cu's and Ag's filled d levels too high, so such a compound's gap is typically 0.6 to 1.1 eV too narrow, and can close."], "structure": {"origin_choice": 2, "cell": {"a": 4.037, "c": 8.977}, "sites": [["La", "2c", 0.25, 0.25, 0.3208], ["Ag", "2a", 0.75, 0.25, 0], ["P", "2c", 0.25, 0.25, 0.8038], ["F", "2b", 0.75, 0.25, 0.5]], "relaxed_in": "r²SCAN", "starting_structure": "a calculated one from the Alexandria database"}, "values": {"sites": {"La": {"Vzz_1e21_V_per_m2": 6.86, "asymmetry": 0.0, "Vzz_axis": "along c", "isotope": "139La", "quadrupole_coupling_size_MHz": 34.2, "highest_NQR_line_MHz": 7.32}, "Ag": {"Vzz_1e21_V_per_m2": -0.75, "asymmetry": 0.0}, "P": {"Vzz_1e21_V_per_m2": 3.92, "asymmetry": 0.0}, "F": {"Vzz_1e21_V_per_m2": 0.94, "asymmetry": 0.0}}}, "ground_state": {"method": "r²SCAN", "program": "dft", "energy_above_hull_meV_per_atom": 8, "magnetic_order": "none"}, "run_times": {"this_property": ["r²SCAN single point with electric field gradients (8 atoms, 294 k-points): 12 s on 4 vCPUs (AMD EPYC)."]}}